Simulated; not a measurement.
{"formula": "Re2SbO6", "space_group": "C2/c", "property": "orbital make-up of the electronic states", "method": {"name": "r²SCAN, with Löwdin's projections of the states", "program": "our DFT code", "known_error": "In our tests on 61 crystals, our DFT code and VASP agreed within 0.05 eV on a centre and 1 point on a share nine times in ten, but another choice of orbitals often changes a share by 10 to 60% of itself, and typically moves a centre by 0.1 eV, or by 0.3 for an early metal's d and 0.7 for a metal's p."}, "notes": ["Our DFT code projects the states on free atoms' orbitals, made orthogonal by Löwdin's method, and our own script averages over energy, so counts and shares are approximate.", "A shell's centre is the mean energy of the middle 80% of its filled states, over all its element's atoms, and its marks are the means around their 10% and 90% points. Its count includes its share of the bonds, so a formally empty shell has one too.", "What a shell has below the lowest energy that is counted, as in the 2s bands of N, O and F, is left out, so its count can be short.", "Energies are from the Fermi level, and states are counted down to −12 eV, or −17 for Sb 5s. A shell may have gaps between its marks, so its centre is a mean and needn't be a level. Weight in a distant band can pull a mark far out, and the centre too.", "Densities of states are of both spins, and are converged to about 5%, except beside narrow peaks and in dips. Those at the Fermi level are averaged over about 0.1 eV, so beside a steep edge they take in its tail.", "The rest of the states lies in shells that aren't named, such as most elements' outer s, or in no orbital, as between the atoms. Most metals' empty p shells aren't projected on, so their neighbours' counts and shares take in part of that weight.", "These states are calculated without spin–orbit coupling, which would split Re 5d and Sb 5p."], "values": {"filled_shells": {"Re 5d": {"electrons_per_atom": 4.5, "centre_eV": -5.08, "lower_mark_eV": -9.0, "upper_mark_eV": -0.8}, "Sb 5s": {"electrons_per_atom": 1.6, "centre_eV": -7.79, "lower_mark_eV": -11.2, "upper_mark_eV": -2.6}, "Sb 5p": {"electrons_per_atom": 1.4, "centre_eV": -5.47, "lower_mark_eV": -8.1, "upper_mark_eV": -2.3}, "O 2p": {"electrons_per_atom": 4.9, "centre_eV": -5.68, "lower_mark_eV": -8.9, "upper_mark_eV": -3.1}}, "states_at_the_fermi_level_per_eV_per_atom": 0.24, "mean_states_per_eV_per_atom_in_ranges_from_the_fermi_level": {"−1.5 to 0 eV": 0.2, "−0.3 to 0 eV": 0.2, "0 to 0.3 eV": 0.29, "0 to 1.5 eV": 0.33}, "shares_at_the_fermi_level_percent": {"Re 5d": 71, "O 2p": 24, "Sb 5p": 2, "the rest": 2}, "states_at_the_fermi_level_per_eV_per_atom_of_its_element": {"Re 5d": 0.78, "Sb 5s": 0.004, "Sb 5p": 0.051, "O 2p": 0.089}}, "structure": {"cell": {"a": 16.066, "b": 4.941, "c": 5.485, "beta": 91.81}, "sites": [["Re", "8f", 0.1816, 0.2331, 0.3905], ["Sb", "4e", 0, 0.696, 0.25], ["O", "8f", 0.0693, 0.4114, 0.4254], ["O", "8f", 0.141, 0.0292, 0.1133], ["O", "8f", 0.2152, 0.4763, 0.6721]], "relaxed_in": "r²SCAN", "starting_structure": "a calculated one from the Materials Project"}, "ground_state": {"method": "r²SCAN", "program": "our DFT code", "energy_above_hull_meV_per_atom": 0, "magnetic_order": "none"}, "notes_on_the_results": {"notes": ["Within 1.5 eV of the Fermi level the density of states, per eV and atom and averaged over about 0.1 eV, is highest (0.46) at +0.80 eV. It stays above half of that from −0.08 to +1.43 eV. Within 1.5 eV of the Fermi level it is lowest (0.12) at −0.45 eV."]}, "run_times": {"this_property": ["Our DFT code, r²SCAN single point with density of states (18 atoms, 448 k-points, 2,352-point k-mesh for the density of states): 83 s on 16 vCPUs (AMD EPYC)."]}}